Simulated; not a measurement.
{"defect": "a dangling bond on N, backed by two Si", "passivant": "S in place of the N", "place": "0.6 Å into the amorphous Si₃N₄ from interface 2, Si(001) under Si₃N₄", "stack": "Si₃N₄ on Si(001)", "series": ["one dangling bond's passivants (at H136, a dangling bond on N, backed by two Si) in a stack of Si₃N₄ on Si(001), by the passivant", "S in place of the N on the dangling bonds in a stack of Si₃N₄ on Si(001)"], "model": "The clean cell has 253 atoms and is 11.5 × 11.5 Å in the plane. It repeats 19 Å of Si and 10 Å of amorphous Si₃N₄, with no vacuum. In the plane the Si has r²SCAN's lattice constant (a = 5.444 Å). The film is one small network of about 2.9 g/cm³, which stands in for the glass. 12% of its atoms are H, which its band edges and permittivity leave out. The channel's atoms with one, two and three bonds to N number 1, 6 and 2 at interface 1, and 2, 5 and 3 at interface 2. The cell has one twofold N atom and one fourfold N atom. The cell is one of 48 networks that were annealed by switching bonds under a model of springs, with 18 H atoms on chosen sorts of site. The learned potential PET-MAD relaxed the lowest, and r²SCAN chose among eight for a low energy, a clean gap, a small field in the channel and a usual density. The cell was aged until 47 anneals and pushes with PET-MAD proposed nothing that r²SCAN put 0.01 eV lower. r²SCAN then relaxed its atoms and its period. A real interface has many local structures, and this is only one.", "method": "Plane-wave PAW DFT in our DFT code, with waves that fade out about a cutoff of 510 eV and end at 561, the one k-point (¼, ¼, ¼) and 0.01 eV of Gaussian smearing. The meta-GGA r²SCAN and the screened hybrid HSE06 each relaxed all the atoms, at a fixed lattice. The learned potential PET-MAD, which knows no charge, relaxed 11 starts of the bare defect and 30 with the passivant, and proposed their forms. Rough neutral single points, and then the relaxed states' orbitals, suggested which charges could be stable with the Fermi level between about -1.4 and 2.7 eV on HSE06's scale below. No charge past ±4 was tried, nor past ±2 in a cell that differs from the clean one only by an O atom or an added H. r²SCAN relaxed the likeliest forms, and any that were built by rule, with the charge +1, 0 or −1 when bare and +2 or 0 with the passivant. HSE06 relaxed the lowest of them, and further starts. Each charge's lowest state was then solved again with a free spin and a search for lower electronic states. A charge counts only if it stays at the defect, and its periodic images are removed by this study's own solution of Komsa and Pasquarello's model for layered dielectrics. The single points are only of the charges that HSE06 holds. So small a cell can't show a shallow level. A layer's band edges are calculated apart, in the same functional on a k-mesh, and lined up by the potential at its inner atoms. They are the bulk material's, and lack a thin layer's confinement, though a monolayer's are those of the lone sheet. A crystal's have r²SCAN's shift from spin–orbit coupling, which nothing else has, and a glass's lie in the tails of its bands. No energy has vibrations or temperature.", "known_errors": "Against 10 measured activation energies of H₂'s reaction with dangling bonds and of the H's loss, with zero-point terms, HSE06 was 0.35 eV off on average (16% of their size). That missed our marks, but beat predicting no change between like cases. The others' mean misses were: HISS 0.36 eV (17%), r²SCAN 0.39 eV (18%). At the Si and Ge of a channel, its barriers counted from H₂ in the gas were on average 0.33 eV too low (21%), and its energies to free an H atom 0.48 eV too high (18%). Some of the measured barriers count from H₂ dissolved in the oxide, which could move that first error by 0.1 eV (6%) either way. Those are all in Si, SiGe, SiC or SiO₂, and no other material's, passivant's or step's energy was checked. r²SCAN's anharmonic X–H stretches were on average 2.6% from 12 measured ones, some of them on free surfaces. That failed our check, as it did no better between like cases than predicting no change. Against 10 measured levels of dangling bonds at Si and SiC under SiO₂, HSE06 was 0.58 eV off on average (28% of the gap). That failed our check, as it did no better between like cases than predicting no change. On Si its +1/0 levels were on average 0.31 eV too low (28%), and its 0/−1 levels 0.13 eV too high (12%). On SiC those of a C adatom over a second-layer C, which may not be the measured centre, were 2.01 eV too high (62%). Against 46 measured levels of main-group defects in bulk crystals, placed in the middle of such stacks' channels, HSE06 gave a value for 43, and was 0.13 eV off on average (7% of the gap). That missed our marks, but beat predicting no change between like cases. Against 24 measured levels of transition metals placed likewise, HSE06 was 0.18 eV off on average (13% of the gap). That passed our check. Against 9 measured levels in insulators, which are less surely assigned, HSE06 gave a value for 7, and was 0.54 eV off on average (8% of the insulator's calculated gap), mostly too low. That missed our marks, but beat predicting no change between like cases. Against 36 measured valence offsets at insulators, HSE06 was 0.73 eV off on average (36% of their size), mostly too low. That missed our marks, but beat predicting no change between like cases. HSE06's isotropic hyperfine couplings were a median of 22% from 9 measured ones. That missed our marks, but beat predicting no change between like cases. This stack's HSE06 barrier for holes from Si into amorphous Si₃N₄, as a mean over its interfaces, is 0.43 eV (23%) under the median of 5 laboratories' measurements. This stack's HSE06 barrier for electrons from the valence edge of Si into amorphous Si₃N₄, as a mean over its interfaces, is 0.20 eV (6%) under one laboratory's measurement. At the nitride's K centre (a dangling bond on Si with three N behind it), HSE06 had the neutral's spin on that Si, as measured, at 6 of 6 sites, and the measured negative U at 2 of 6 sites (with no value at 1). The mean of its two levels was 1.22 eV too low (27% of the gap). This is no independent check. A 4×4 k-mesh moved r²SCAN's formation energies of seven defects by up to 0.03 eV (about 1%) in a stack on Si that is 12 Å wide, and a Si vacancy's by 0.18 eV (about 5%) in one of 11 Å. The search for forms had one round unless the method says two, and it can miss a lower one, above all in a glass. After one round, a harder search put some charge over 0.1 eV lower in r²SCAN in 18 of 70 random defects, by 0.55 eV on average (19% of those formation energies) and up to 1.3. After two, a third round did so in 8 of 50 others, by 0.47 eV on average (23% of those formation energies) and up to 1.0. A state with fewer than two unpaired electrons had our DFT code's light search for lower electronic states, and its standard one lowered none of 180 such states. In 139 defects, VASP's r²SCAN levels on the same structures differed by 0.02 eV on average (0.8% of the first layer's HSE06 gap). In 73 cases drawn at random, a wider search from another seed found a passivated form over 0.1 eV lower in r²SCAN for 21, by up to 3.44 eV (74% of its binding energy). In 69 cases, VASP's r²SCAN binding energy on the same structures differed by 0.03 eV on average (0.5%).", "notes": ["At a level outside the gap of Si, one of the two charges would in time give its carrier to those bands. It stays at the defect here, since this thin cell's gap is wider or its own atoms hold it.", "Bare: The defect may have further levels in its own layer's wider gap, since a charge whose orbital lies in the bands of Si can't be kept on it here.", "Bare: A level within about 1 eV of an edge of amorphous Si₃N₄ may be that of a carrier which the glass traps by itself, beside the defect.", "With the passivant: In HSE06 these atoms have left their sites in the clean stack, by up to 1.7 Å: in charge +2, Si195. The energies and levels of such a charge include that rearrangement.", "With the passivant: In HSE06's charge +2 the defect's rebonding has left Si7 short of a bond, about 4 Å away and 1.3 Å into the Si from interface 2, Si(001) under Si₃N₄. A carrier on such an atom counts as staying at the defect, but the place given and the model of the images don't follow it there. ", "With the passivant: The defect may have further levels in its own layer's wider gap, since a charge whose orbital lies in the bands of Si can't be kept on it here.", "With the passivant: A level within about 1 eV of an edge of amorphous Si₃N₄ may be that of a carrier which the glass traps by itself, beside the defect."], "conventions": "Edges, levels and orbitals count from each functional's own valence edge of Si, where that layer comes nearest to the bare defect. A built-in field makes that edge vary with depth, which moves any energy that changes the charge. A binding energy is what it takes to remove the passivant, and a reaction energy is negative where passivation gives energy off. A solid element has its r²SCAN structure, a dense k-mesh, and no spin unless it's Cr, Mn, Fe, Co or Ni. An energy at an edge or at mid-gap has the Fermi level there in Si, and each defect in its lowest held charge. Atoms keep their numbers in the clean stack, added ones follow those, and z runs across the layers. Each near atom is at its periodic image nearest the defect, so a bond may cross the cell's edge. An IAO charge is an atom's charge in our DFT code's intrinsic atomic orbitals.", "band_edges_eV": {"HSE06": {"Si": {"valence": 0.0, "conduction": 1.13}, "amorphous Si₃N₄": {"valence": -1.45, "conduction": 3.0}}, "HISS": {"Si": {"valence": 0.0, "conduction": 1.41}, "amorphous Si₃N₄": {"valence": -1.73, "conduction": 3.54}}, "TASK": {"Si": {"valence": 0.0, "conduction": 1.0}, "amorphous Si₃N₄": {"valence": -1.36, "conduction": 3.15}}, "r²SCAN": {"Si": {"valence": 0.0, "conduction": 0.76}, "amorphous Si₃N₄": {"valence": -1.1, "conduction": 2.45}}, "G₀W₀ from HSE06, in the bulk crystal, on HSE06's scale, with no like correction to the defect's levels": {"known_error": "G₀W₀'s edges aren't shown to be better than the hybrids'. It has no vertex terms or vibrations, its gap of Si is 1.41 eV, or 26% over the 1.12 measured at room temperature, and a start from r²SCAN made seven crystals' gaps 6 to 15% narrower.", "Si": {"valence": -0.55, "conduction": 0.86}}}, "reaction_energy_at_mid-gap_eV": {"exchanging atoms with orthorhombic S₈ and N₂ molecules": {"HSE06": 0.87, "HISS": 0.87, "r²SCAN": 1.2}}, "effect on the gap of Si": {"bare, it has the charge −1 across the gap, as a fixed charge or an ionised acceptor; with the passivant, it is neutral across the gap": ["HSE06", "HISS", "TASK", "r²SCAN"]}, "lowest_held_charges_as_the_Fermi_level_rises_through_that_gap": {"bare": {"HSE06": ["−1"], "HISS": ["−1"], "TASK": ["−1"], "r²SCAN": ["−1"]}, "passivated": {"HSE06": ["0"], "HISS": ["0"], "TASK": ["0"], "r²SCAN": ["0"]}}, "charge_transition_levels_eV": {"bare": {"+1/−1": {"HSE06": -0.3, "HISS": -0.18, "TASK": -0.88, "r²SCAN": -0.64}}, "passivated": {"+2/0": {"HSE06": -0.49, "HISS": -0.43, "TASK": -0.8, "r²SCAN": -0.7}}}, "agreement_of_the_functionals": {"all_give_the_reaction_with_the_elements_one_sign": true}, "bare_at_mid-gap_in_HSE06": [{"charge": "−1", "net_spin_moment_mu_B": 0, "atoms": [{"atom": "N135", "bonds_angstrom": {"Si189": 1.623, "Si195": 1.644}, "bond_angles_degrees": [117.8], "iao_charge": -1.18, "iao_charge_in_the_clean_stack": -1.05}], "largest_move_of_a_host_atom_angstrom": {"within 5 Å": 0.17, "beyond": 0.05}, "included_correction_for_periodic_images_eV": 0.09}], "passivated_in_HSE06": [{"charge": "+2", "net_spin_moment_mu_B": 0, "atoms": [{"atom": "S254", "bonds_angstrom": {"Si189": 2.047, "Si195": 2.168}, "bond_angles_degrees": [84.5], "iao_charge": -0.35}, {"atom": "Si7", "bonds_angstrom": {"N131": 1.724, "Si17": 2.287, "Si18": 2.45}, "bond_angles_degrees": [99.9, 124.9, 130.0], "iao_charge": 0.62, "iao_charge_in_the_clean_stack": 0.38}, {"atom": "Si195", "bonds_angstrom": {"N125": 1.666, "N202": 1.716, "N198": 1.994, "S254": 2.168}, "bond_angles_degrees": [92.0, 95.2, 106.3, 118.5, 120.0, 122.5], "iao_charge": 1.29, "iao_charge_in_the_clean_stack": 1.16}], "new_bonds_angstrom": {"Si189–S254": 2.05, "Si195–N198": 1.99, "Si195–S254": 2.17}, "broken_bonds_angstrom": {"Si7–Si195": 4.5}, "largest_move_of_a_host_atom_angstrom": {"within 5 Å": 1.69, "beyond": 0.24}, "included_correction_for_periodic_images_eV": 0.32}, {"charge": "0", "net_spin_moment_mu_B": 0, "atoms": [{"atom": "S254", "bonds_angstrom": {"Si195": 2.052, "Si189": 2.083}, "bond_angles_degrees": [103.4], "iao_charge": -0.37}], "new_bonds_angstrom": {"Si189–S254": 2.08, "Si195–S254": 2.05}, "largest_move_of_a_host_atom_angstrom": {"within 5 Å": 0.27, "beyond": 0.08}, "included_correction_for_periodic_images_eV": 0.0, "near_atoms_angstrom": {"S254": [0.0, 0.0, 0.0], "Si195": [0.72, -1.88, -0.38], "Si189": [-1.18, 0.4, -1.67], "N214": [0.92, 2.47, -0.05], "Si157": [-0.82, 2.69, 0.09], "N125": [-0.53, -2.91, 0.13], "N199": [-0.96, 2.16, -1.84], "N202": [1.19, -1.88, -2.07], "Si14": [-1.54, -0.49, 2.57], "Si3": [-2.19, 1.56, 1.62], "N241": [-2.75, -0.18, -1.54], "Si194": [0.88, 2.56, -1.75], "N236": [-0.87, -0.42, -3.17], "Si8": [2.32, 2.18, 0.98], "Si6": [-1.76, -2.52, 1.29], "Si17": [2.35, 0.06, 2.38], "Si7": [2.59, -1.85, 1.08]}}], "run_times": ["r²SCAN relaxation in our DFT code, 11 runs (252 to 253 atoms): 48 to 609 s each on 16 vCPUs (AMD EPYC, Intel Xeon).", "search of the defect's forms with the learned potential PET-MAD, 3 runs (252 atoms): 207 to 300 s each on 16 vCPUs (AMD EPYC, Intel Xeon).", "r²SCAN single point with a search for lower states in our DFT code, 4 runs (252 to 253 atoms): 81 to 235 s each on 16 vCPUs (AMD EPYC, AMD EPYC 9R45, Intel Xeon).", "r²SCAN rough single points on the proposed forms in our DFT code, 5 runs (252 atoms): 19 to 284 s each on 16 vCPUs (AMD EPYC, Intel Xeon, Intel Xeon 6975P-C).", "HSE06 relaxation in our DFT code, 6 runs (252 to 253 atoms): 280 to 2,139 s each on 16 vCPUs (AMD EPYC, AMD EPYC 9755, Intel Xeon, Intel Xeon 6975P-C).", "HSE06 single point with a search for lower states in our DFT code, 4 runs (252 to 253 atoms): 389 to 2,708 s each on 32 vCPUs (AMD EPYC, AMD EPYC 9755, Intel Xeon).", "HISS single point with a search for lower states in our DFT code, 4 runs (252 to 253 atoms): 376 to 1,361 s each on 32 vCPUs (AMD EPYC, AMD EPYC 9755).", "TASK single point with a search for lower states in our DFT code, 3 runs (252 to 253 atoms): 80 to 297 s each on 16 vCPUs (AMD EPYC, AMD EPYC 9755).", "r²SCAN relaxation in our DFT code, 2 runs (252 to 253 atoms): 13 to 16 s each on one H100.", "r²SCAN single point with a search for lower states in our DFT code (252 atoms): 13 s on one H100.", "HSE06 relaxation in our DFT code (252 atoms): 18 s on one H100.", "HSE06 single point with a search for lower states in our DFT code (252 atoms): 31 s on one H100.", "HISS single point with a search for lower states in our DFT code (252 atoms): 51 s on one H100.", "TASK single point with a search for lower states in our DFT code, 2 runs (252 atoms): 14 s each on one H100."]}